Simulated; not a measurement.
{"formula": "AlCrAsO6", "space_group": "P-31c", "property": "magnetic moments under pressure", "method": {"name": "r²SCAN+U (U = 1 eV on Cr), from cells of slightly less and more volume with the shape and atoms relaxed, at 0 K", "program": "dft", "known_error": "In our tests of r²SCAN on three strongly magnetic metals, the net moment's fall with pressure was within 12% of the measured one in two of them, but three times too small in YFe₂, and in 29 crystals whose d ln m/d ln V was 1 or more, another meta-GGA found no magnetic order in half, and typically differed by a factor of two in the rest."}, "notes": ["The remaining notes are on the crystal's structure and ground state.", "r²SCAN+U can choose the wrong magnetic order, or give one to a crystal that really has none."], "caution": "The crystal's structure or ground state is in some doubt; see the notes after the results.", "values": {"log_moment_slope_with_log_volume": 1.35, "hydrostatic_bulk_modulus_GPa": 217}, "structure": {"cell": {"a": 4.753, "c": 8.381}, "sites": [["Al", "2c", "1/3", "2/3", 0.25], ["Cr", "2b", 0, 0, 0], ["As", "2d", "2/3", "1/3", 0.25], ["O", "12i", 0.0081, 0.3466, 0.6314]], "relaxed_in": "r²SCAN+U (U = 1 eV on Cr)", "starting_structure": "a calculated one from the Alexandria database"}, "ground_state": {"method": "r²SCAN+U", "program": "dft", "energy_above_hull_meV_per_atom": 98, "magnetic_order": "ferromagnetic"}, "notes_on_the_results": {"notes": ["With 2% less and more volume (steps of 0.02 in ln V), and the shape and atoms relaxed, in the same magnetic order, the pressure changes by +4.56 and −4.13 GPa, which is a bulk modulus of 217 GPa. Each 1% of volume changes a by 0.29% and c by 0.42%.", "The integral of the spin density's size, which is 0.37 μB per atom, changes by −2.67% when squeezed and by +2.72% when stretched, so d ln m/d ln V is 1.35. The net moment doesn't change.", "The remaining notes are on the crystal's structure and ground state.", "The Cr ions lie on a symmetry axis and, by a rough count from the net moment, may have their d level partly filled, and no run started from a Jahn–Teller distortion that alternates from ion to ion. So r²SCAN+U could have missed a gap that needs such a distortion, or an order of the orbitals or charges.", "The crystal comes out as a metal with its U, which suits insulators: a U favours moments, and an order of charges or orbitals that would open a gap can be missed."]}, "run_times": {"this_property": ["r²SCAN+U relaxation in a fixed cell, 5 runs (18 atoms, 600 k-points, spin-polarised): from 24 s (1 step) to 29 s (3 steps) on 16 vCPUs (AMD EPYC), summing to 2.3 min."]}}